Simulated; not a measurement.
{"formula": "Zr3Ni3PdAs4", "space_group": "Pm", "property": "electric field gradients and quadrupole couplings", "method": {"name": "r²SCAN", "program": "our DFT code", "known_error": "In our tests on 74 crystals, 83 quadrupole couplings of various elements lay typically 10% from the measured ones, and within 25% four times in five, though small ones can be far off."}, "notes": ["The gradients are for atoms at rest. Vzz is the tensor's principal value of largest size. A coupling is the size of eQVzz/h, for the isotope's tabulated quadrupole moment Q (Stone, IAEA, INDC(NDS)-0833, 2021). A site's number counts its element's sites in the structure's order."], "caution": "Some of these results are doubtful; see the notes after them.", "structure": {"cell": {"a": 6.489, "b": 3.839, "c": 7.338, "beta": 90.4}, "sites": [["Zr", "1a", 0, 0, 0], ["Zr", "1a", 0.4916, 0, 0.1403], ["Zr", "1b", 0.5439, 0.5, 0.514], ["Ni", "1a", 0.3982, 0, 0.7619], ["Ni", "1a", 0.8863, 0, 0.3765], ["Ni", "1b", 0.1741, 0.5, 0.2638], ["Pd", "1b", 0.6664, 0.5, 0.8853], ["As", "1a", 0.2491, 0, 0.4522], ["As", "1a", 0.7972, 0, 0.684], ["As", "1b", 0.2731, 0.5, 0.9267], ["As", "1b", 0.7962, 0.5, 0.2134]], "relaxed_in": "r²SCAN", "starting_structure": "a calculated one from the Open Quantum Materials Database"}, "values": {"sites": {"Zr1": {"Vzz_1e21_V_per_m2": -2.45, "asymmetry": 0.58, "isotope": "91Zr", "quadrupole_coupling_size_MHz": 10.4, "highest_NQR_line_MHz": 2.96}, "Zr2": {"Vzz_1e21_V_per_m2": -3.63, "asymmetry": 0.08, "isotope": "91Zr", "quadrupole_coupling_size_MHz": 15.4, "highest_NQR_line_MHz": 4.63}, "Zr3": {"Vzz_1e21_V_per_m2": -6.53, "asymmetry": 0.83, "isotope": "91Zr", "quadrupole_coupling_size_MHz": 27.8, "highest_NQR_line_MHz": 7.56}, "Ni1": {"Vzz_1e21_V_per_m2": -1.79, "asymmetry": 0.29, "isotope": "61Ni", "quadrupole_coupling_size_MHz": 7.0, "highest_NQR_line_MHz": 3.55}, "Ni2": {"Vzz_1e21_V_per_m2": -1.25, "asymmetry": 0.94, "isotope": "61Ni", "quadrupole_coupling_size_MHz": 4.91, "highest_NQR_line_MHz": 2.79}, "Ni3": {"Vzz_1e21_V_per_m2": 1.8, "asymmetry": 0.63, "isotope": "61Ni", "quadrupole_coupling_size_MHz": 7.07, "highest_NQR_line_MHz": 3.76}, "Pd": {"Vzz_1e21_V_per_m2": null}, "As1": {"Vzz_1e21_V_per_m2": 2.29, "asymmetry": 0.63, "Vzz_axis": "towards a neighbouring Ni", "isotope": "75As", "quadrupole_coupling_size_MHz": 17.2, "highest_NQR_line_MHz": 9.17}, "As2": {"Vzz_1e21_V_per_m2": -15.5, "asymmetry": 0.83, "Vzz_axis": "at 50° to its shortest bond (to Ni)", "isotope": "75As", "quadrupole_coupling_size_MHz": 116, "highest_NQR_line_MHz": 64.5}, "As3": {"Vzz_1e21_V_per_m2": 11.9, "asymmetry": 0.09, "Vzz_axis": "towards a neighbouring Ni", "isotope": "75As", "quadrupole_coupling_size_MHz": 89.6, "highest_NQR_line_MHz": 44.9}, "As4": {"Vzz_1e21_V_per_m2": 5.25, "asymmetry": 0.02, "Vzz_axis": "at 56° to its shortest bond (to Ni)", "isotope": "75As", "quadrupole_coupling_size_MHz": 39.5, "highest_NQR_line_MHz": 19.7}}}, "ground_state": {"method": "r²SCAN", "program": "our DFT code", "energy_above_hull_meV_per_atom": 51, "magnetic_order": "none"}, "notes_on_the_results": {"notes": ["In 10²¹ V/m², Vzz comes out as +3.11 (asymmetry 0.33) at Pd. That isn't given as a value, since it's what is left of large parts that cancel, on which our codes have disagreed.", "By Löwdin's projections, As2's p orbital along the axis of Vzz holds 1.37 electrons, and the two across it 1.23 each on average; As3's p orbital along the axis of Vzz holds 1.23 electrons, and the two across it 1.32 each on average; As4's p orbital along the axis of Vzz holds 1.30 electrons, and the two across it 1.32 each on average. These counts move charge from anions to cations, so they compare only between sites with like neighbours, and to about 0.03 electron. In our tests an imbalance of under 0.2 electron followed the gradient poorly.", "The gradient at Ni1, Ni2 and Ni3 is less sure than the known error says. In our repeats of gradients over 0.3 × 10²¹ V/m² that passed our other checks, our DFT code's and VASP's sizes differed by over a quarter at 17 of 48 sites of Ni and 12 of 44 of Ir, against 4% of all others.", "At Zr1, Zr2, Zr3, Ni1, Ni2 and Ni3, a coarser mesh of k-points may change the gradient by up to a quarter, or by 0.04 × 10²¹ V/m² where it is small.", "Where the asymmetry is near 1, Vzz's sign and axis say little."]}, "run_times": {"this_property": ["Our DFT code, r²SCAN single point with electric field gradients, 2 runs (11 atoms): 21 s (480 k-points) and 47 s (1,008 k-points) on 16 vCPUs (AMD EPYC).", "Our DFT code, r²SCAN single point (11 atoms, 480 k-points): 36 s on 16 vCPUs (AMD EPYC).", "Together these used 28 vCPU-minutes."]}}